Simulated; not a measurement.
{"series": "Core levels of the products of the adsorption of trimethylsilyl compounds, Me3SiX, on bare monoclinic HfO₂(001)", "what_changes": "the group X", "about": "These values are gathered from the members' own records, and the series may have further members that aren't given here. A pair of members is compared in the methods that have both. The methods disagree on it if two put it in opposite orders, each by more than any stated margin, and it's otherwise too close to tell if one is within that margin. Signs are counted likewise. A percentage is null where the mean size is within the margin. Agreement between methods doesn't show that they're right.", "quantities": [{"quantity": "Si 2p3/2 binding energy from the clean face's vacuum level, in eV", "methods_and_checks": ["Plane-wave PAW DFT in VASP 6.6.1, as the difference of total energies with and without a core hole, corrected on a surface for the hole's periodic images. Each functional takes the same structure, which r²SCAN+rVV10 in our DFT code relaxed, mostly from a learned potential's proposal. Each element's binding energies are tied to one measured line, so the functionals' agreement on their size shows little, and it's their changes between members that test them. The runs have a frozen core, and on our test molecules r²SCAN's 2p shifts of Al, Si, P and S were on average 6 to 7% larger than all-electron PySCF's, by up to 0.6 eV, and some metals' were off by as large a share or more. A small shift whose initial- and final-state parts nearly cancel can be off by a larger one. A member with unlike atoms of an element gives the sort that its note names. Unless the quantity names an element, that atom can be of another element from one member to the next, as the one that binds comes first. Outside metals each face has its own zero, its vacuum level, so a change of binding energy between faces includes that of their potentials, and spectra wouldn't show it as it stands. Members can differ in their site and coverage, and their own records have the known errors."], "members": [{"member": "SiHMe3", "note": "2p3/2 of Si in C3H9Si, bonded to 3 C, and to O of the surface; its sort is unchecked against measurements", "r²SCAN": 106.56, "HSE06": 106.6, "PBEsol": 106.5}, {"member": "SiMe3Cl", "note": "2p3/2 of Si in C3H9Si, bonded to 3 C, and to O of the surface; its sort is unchecked against measurements", "r²SCAN": 106.18, "HSE06": 106.2, "PBEsol": 106.14}, {"member": "SiMe3(NHSiMe3)", "note": "2p3/2 of Si in C3H9Si, bonded to 3 C, and to O of the surface; its sort is unchecked against measurements", "r²SCAN": 106.41, "HSE06": 106.43, "PBEsol": 106.35}], "agreement": {"margin": 0.1, "all methods": {"on_each_member's_sign": {"agree": 3, "disagree": 0}, "on_each_pair's_order": {"agree": 3, "disagree": 0}}, "HSE06 against r²SCAN": {"on_each_member's_sign": {"agree": 3, "disagree": 0}, "on_each_pair's_order": {"agree": 3, "disagree": 0}, "mean_difference": 0.0267, "mean_absolute_difference_as_percent_of_the_mean_size": 0.0, "mean_absolute_difference_in_changes_between_members_as_percent_of_their_mean_size": 5.3}, "PBEsol against r²SCAN": {"on_each_member's_sign": {"agree": 3, "disagree": 0}, "on_each_pair's_order": {"agree": 3, "disagree": 0}, "mean_difference": -0.0533, "mean_absolute_difference_as_percent_of_the_mean_size": 0.1, "mean_absolute_difference_in_changes_between_members_as_percent_of_their_mean_size": 5.3}}}, {"quantity": "shift of the named atom's line from the free molecule's, in eV", "methods_and_checks": ["Plane-wave PAW DFT in VASP 6.6.1, as the difference of total energies with and without a core hole, corrected on a surface for the hole's periodic images. Each functional takes the same structure, which r²SCAN+rVV10 in our DFT code relaxed, mostly from a learned potential's proposal. Each element's binding energies are tied to one measured line, so the functionals' agreement on their size shows little, and it's their changes between members that test them. The runs have a frozen core, and on our test molecules r²SCAN's 2p shifts of Al, Si, P and S were on average 6 to 7% larger than all-electron PySCF's, by up to 0.6 eV, and some metals' were off by as large a share or more. A small shift whose initial- and final-state parts nearly cancel can be off by a larger one. A member with unlike atoms of an element gives the sort that its note names. Unless the quantity names an element, that atom can be of another element from one member to the next, as the one that binds comes first. Outside metals each face has its own zero, its vacuum level, so a change of binding energy between faces includes that of their potentials, and spectra wouldn't show it as it stands. Members can differ in their site and coverage, and their own records have the known errors."], "members": [{"member": "SiHMe3", "note": "2p3/2 of Si in C3H9Si, bonded to 3 C, and to O of the surface; counted from free SiHMe3's Si bonded to H and 3 C; its sort is unchecked against measurements", "r²SCAN": 0.59, "HSE06": 0.61, "PBEsol": 0.51}, {"member": "SiMe3Cl", "note": "2p3/2 of Si in C3H9Si, bonded to 3 C, and to O of the surface; counted from free SiMe3Cl's Si bonded to 3 C and Cl; its sort is unchecked against measurements", "r²SCAN": -0.73, "HSE06": -0.74, "PBEsol": -0.75}, {"member": "SiMe3(NHSiMe3)", "note": "2p3/2 of Si in C3H9Si, bonded to 3 C, and to O of the surface; counted from free SiMe3(NHSiMe3)'s Si bonded to N and 3 C; its sort is unchecked against measurements", "r²SCAN": 0.51, "HSE06": 0.52, "PBEsol": 0.46}], "agreement": {"margin": 0.1, "all methods": {"on_each_member's_sign": {"agree": 3, "disagree": 0}, "on_each_pair's_order": {"agree": 2, "disagree": 0, "too_close_to_tell": 1}}, "HSE06 against r²SCAN": {"on_each_member's_sign": {"agree": 3, "disagree": 0}, "on_each_pair's_order": {"agree": 2, "disagree": 0, "too_close_to_tell": 1}, "mean_difference": 0.00667, "mean_absolute_difference_as_percent_of_the_mean_size": 2.2, "mean_absolute_difference_in_changes_between_members_as_percent_of_their_mean_size": 2.3}, "PBEsol against r²SCAN": {"on_each_member's_sign": {"agree": 3, "disagree": 0}, "on_each_pair's_order": {"agree": 2, "disagree": 0, "too_close_to_tell": 1}, "mean_difference": -0.05, "mean_absolute_difference_as_percent_of_the_mean_size": 8.2, "mean_absolute_difference_in_changes_between_members_as_percent_of_their_mean_size": 4.5}}}, {"quantity": "C 1s binding energy from the clean face's vacuum level, in eV", "methods_and_checks": ["Plane-wave PAW DFT in VASP 6.6.1, as the difference of total energies with and without a core hole, corrected on a surface for the hole's periodic images. Each functional takes the same structure, which r²SCAN+rVV10 in our DFT code relaxed, mostly from a learned potential's proposal. Each element's binding energies are tied to one measured line, so the functionals' agreement on their size shows little, and it's their changes between members that test them. The runs have a frozen core, and on our test molecules r²SCAN's 2p shifts of Al, Si, P and S were on average 6 to 7% larger than all-electron PySCF's, by up to 0.6 eV, and some metals' were off by as large a share or more. A small shift whose initial- and final-state parts nearly cancel can be off by a larger one. A member with unlike atoms of an element gives the sort that its note names. Unless the quantity names an element, that atom can be of another element from one member to the next, as the one that binds comes first. Outside metals each face has its own zero, its vacuum level, so a change of binding energy between faces includes that of their potentials, and spectra wouldn't show it as it stands. Members can differ in their site and coverage, and their own records have the known errors."], "members": [{"member": "SiHMe3", "note": "1s of C in C3H9Si, bonded to 3 H and Si; the mean of 2 at 289.64 and 1 at 289.94 in r²SCAN; its sort is unchecked against measurements", "r²SCAN": 289.74, "HSE06": 289.79, "PBEsol": 289.75}, {"member": "SiMe3Cl", "note": "1s of C in C3H9Si, bonded to 3 H and Si; its sort is unchecked against measurements", "r²SCAN": 289.33, "HSE06": 289.35, "PBEsol": 289.37}, {"member": "SiMe3(NHSiMe3)", "note": "1s of C in C3H9Si, bonded to 3 H and Si; its sort is unchecked against measurements", "r²SCAN": 289.53, "HSE06": 289.56, "PBEsol": 289.56}], "agreement": {"margin": 0.1, "all methods": {"on_each_member's_sign": {"agree": 3, "disagree": 0}, "on_each_pair's_order": {"agree": 3, "disagree": 0}}, "HSE06 against r²SCAN": {"on_each_member's_sign": {"agree": 3, "disagree": 0}, "on_each_pair's_order": {"agree": 3, "disagree": 0}, "mean_difference": 0.0333, "mean_absolute_difference_as_percent_of_the_mean_size": 0.0, "mean_absolute_difference_in_changes_between_members_as_percent_of_their_mean_size": 7.3}, "PBEsol against r²SCAN": {"on_each_member's_sign": {"agree": 3, "disagree": 0}, "on_each_pair's_order": {"agree": 3, "disagree": 0}, "mean_difference": 0.0267, "mean_absolute_difference_as_percent_of_the_mean_size": 0.0, "mean_absolute_difference_in_changes_between_members_as_percent_of_their_mean_size": 7.3}}}, {"quantity": "shift from the substrate's own line, of a surface atom that the species has changed, in eV", "methods_and_checks": ["Plane-wave PAW DFT in VASP 6.6.1, as the difference of total energies with and without a core hole, corrected on a surface for the hole's periodic images. Each functional takes the same structure, which r²SCAN+rVV10 in our DFT code relaxed, mostly from a learned potential's proposal. Each element's binding energies are tied to one measured line, so the functionals' agreement on their size shows little, and it's their changes between members that test them. The runs have a frozen core, and on our test molecules r²SCAN's 2p shifts of Al, Si, P and S were on average 6 to 7% larger than all-electron PySCF's, by up to 0.6 eV, and some metals' were off by as large a share or more. A small shift whose initial- and final-state parts nearly cancel can be off by a larger one. A member with unlike atoms of an element gives the sort that its note names. Unless the quantity names an element, that atom can be of another element from one member to the next, as the one that binds comes first. Outside metals each face has its own zero, its vacuum level, so a change of binding energy between faces includes that of their potentials, and spectra wouldn't show it as it stands. Members can differ in their site and coverage, and their own records have the known errors."], "members": [{"member": "SiHMe3", "note": "1s of surface O bonded to 2 Hf, and to Si of the species; its sort is unchecked against measurements", "r²SCAN": 0.93, "HSE06": 0.91, "PBEsol": 0.84}, {"member": "SiMe3Cl", "note": "4f7/2 of surface Hf bonded to 4 O, and to Cl of the species; its sort is unchecked against measurements", "r²SCAN": 0.0, "HSE06": 0.01, "PBEsol": 0.02}, {"member": "SiMe3(NHSiMe3)", "note": "4f7/2 of surface Hf bonded to 4 O, and to N of the species; its sort is unchecked against measurements", "r²SCAN": -0.04, "HSE06": -0.02, "PBEsol": -0.02}], "agreement": {"margin": 0.1, "all methods": {"on_each_member's_sign": {"agree": 1, "disagree": 0, "too_close_to_tell": 2}, "on_each_pair's_order": {"agree": 2, "disagree": 0, "too_close_to_tell": 1}}, "HSE06 against r²SCAN": {"on_each_member's_sign": {"agree": 1, "disagree": 0, "too_close_to_tell": 2}, "on_each_pair's_order": {"agree": 2, "disagree": 0, "too_close_to_tell": 1}, "mean_difference": 0.00333, "mean_absolute_difference_as_percent_of_the_mean_size": 5.2, "mean_absolute_difference_in_changes_between_members_as_percent_of_their_mean_size": 4.1}, "PBEsol against r²SCAN": {"on_each_member's_sign": {"agree": 1, "disagree": 0, "too_close_to_tell": 2}, "on_each_pair's_order": {"agree": 2, "disagree": 0, "too_close_to_tell": 1}, "mean_difference": -0.0167, "mean_absolute_difference_as_percent_of_the_mean_size": 13.4, "mean_absolute_difference_in_changes_between_members_as_percent_of_their_mean_size": 11.3}}}]}